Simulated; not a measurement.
{"formula": "Ba2ZnMoO6", "space_group": "Fm-3m", "property": "point defect", "of": {"defect": "Co on Zn's site"}, "method": {"name": "r²SCAN supercell at one k-point, searched from several starting structures in PBEsol, relaxed in VASP, given its energies by single points in our DFT code, corrected for its size, and set against HSE06's band edges", "program": "VASP 6.6.1 for the supercells' structures, with our DFT code for their energies, our DFT code for the band edges and the permittivity, and pydefect 0.10.1 for the correction", "known_error": "Twenty-nine levels of Ti to Cu, nearly all in tetrahedral semiconductors, were 0.2 eV from measured ones on average, but both in gaps of over 3.5 eV were 0.8 too high; formation energies were 0.5 eV off for Schottky and Frenkel pairs, nearly all in halides, and a like calculation of neutral oxygen vacancies was 0.8 eV off. All those tests but the oxygen vacancies' had VASP's energies for the supercells, and not our DFT code's. The cells weren't relaxed again in our DFT code, which would usually change the energies only slightly. A capture's relaxation and emission peak are more sensitive to that."}, "notes": ["Where Co has a partly filled d or f shell, its levels are less sure, since r²SCAN misplaces such a shell.", "No charge more positive than +3 was calculated, though it may reach one, so a level may be missing, and the formation energy too high. Only the nearest neighbours are listed, so longer bonds may be left out. In such a compound of Mo, HSE06's gap may be too wide as well as too narrow, and the levels' depths err with it. The edges' error also passes into the formation energies of charged states, and of those with a shallow or localised carrier.", "The remaining notes are on the crystal's structure and ground state.", "The gap in r²SCAN is typically 20 to 30% too narrow, by our tests."], "values": {"host_band_gap_eV": 3.62, "stable_charges": [3, 2, 1, 0, -1], "further_charges_may_be_stable": true, "transition_levels": [{"charges": "+3/+2", "above_valence_band_eV": null, "below_conduction_band_eV": null}, {"charges": "+2/+1", "above_valence_band_eV": null, "below_conduction_band_eV": null}, {"charges": "+1/0", "above_valence_band_eV": 2.09, "below_conduction_band_eV": 1.53}, {"charges": "0/-1", "above_valence_band_eV": 3.06, "below_conduction_band_eV": 0.56}], "formation_energy_with_fermi_level_at_valence_band_top_eV": {"+3": null, "+2": null, "+1": -2.06, "0": 0.04, "-1": 3.1}, "formation_energy_with_fermi_level_in_mid_gap_eV": -0.24, "growth_for_these_energies": {"favours_the_defect": "most", "chemical_potentials_from_elements_at_0_K_eV": {"Co": -0.48, "Zn": -1.27}, "in_equilibrium_with": ["solid Ba₂CoMoO₆ from the Materials Project"]}, "unpaired_electrons": {"+3": 2, "+2": 3, "+1": 4, "0": 3, "-1": 2}}, "structure": {"cell": {"a": 8.111}, "sites": [["Ba", "8c", 0.25, 0.25, 0.25], ["Zn", "4a", 0, 0, 0], ["Mo", "4b", 0.5, 0.5, 0.5], ["O", "24e", 0.2626, 0, 0]], "relaxed_in": "r²SCAN", "starting_structure": "a calculated one from the Materials Cloud three-dimensional crystals database, as copied in the data set Massive Atomic Diversity"}, "ground_state": {"method": "r²SCAN", "program": "our DFT code", "energy_above_hull_meV_per_atom": 0, "magnetic_order": "none"}, "notes_on_the_results": {"notes": ["Charges from +3 to −1 were calculated, in a supercell of 60 atoms whose images lie 9.9 Å apart. There, at one mean-value k-point, away from Γ, VASP relaxed 25 defect structures with PBEsol, and then, with r²SCAN, the best at each charge that the defect held. A relaxation stops, often at its first step in the second functional, once it is predicted to gain under 4 meV more in the first or 8 meV in the second, and that gain is counted. One that runs out of steps may have up to 50 meV left. The size correction (after Kumagai and Oba) uses a static permittivity of 39.", "Aligned by the mean electrostatic potential, HSE06's valence-band top lies 0.79 eV below r²SCAN's, and its conduction-band bottom 0.24 eV above r²SCAN's, whose gap is 2.59 eV with the supercell's settings. Unless it is said below, a deep level stays put while those edges move, so its depth changes by that edge's shift.", "The formation energies and levels are from single points in our DFT code with r²SCAN, at the same k-point, on the structures that VASP relaxed: the perfect cell's and the defect's at charges of +3, +2, +1, 0 and −1. The elements' energies are our DFT code's too, as the chemical potentials are. The structures, the spins, the orbitals that decide which states count and the relaxation that follows a capture are VASP's. So are r²SCAN's own gap and band edges above, and the energy by which the perfect crystal traps a carrier, which therefore compares only roughly with the energies here.", "At a charge of +1, with four unpaired electrons and 76% of the atoms' spin on one Co, it has 6 O at 1.90 to 2.13 Å, where Zn had 6 O at 2.13 Å. At a charge of 0, with three unpaired electrons and 89% of the atoms' spin on one Co, it has 6 O at 2.10 to 2.13 Å, where Zn had 6 O at 2.13 Å. At a charge of +2, with three unpaired electrons and 76% of the atoms' spin on one Co, it has 6 O at 1.75 to 2.12 Å, where Zn had 6 O at 2.13 Å. At a charge of +3, with two unpaired electrons and 59% of the atoms' spin on one Co, it has 6 O at 1.76 to 2.07 Å, where Zn had 6 O at 2.13 Å. At a charge of −1, with two unpaired electrons and 73% of the atoms' spin on one Co, it has 6 O at 2.12 Å, where Zn had 6 O at 2.13 Å.", "O₂ is taken as no richer than at 1000 K and 1 bar, and all else is at 0 K. With the Fermi level near enough to the valence-band top, or less than 0.52 eV below the conduction-band bottom, its energy is below zero, so it would form until it had pushed the Fermi level back.", "At one or more charges, the potentials at the distant atoms, on which the correction for the supercell's size is aligned, disagree among themselves. So that correction is unusually uncertain there, and the values that it's likeliest to spoil aren't given."]}, "run_times": {"this_property": ["Our DFT code, r²SCAN single point, 7 runs: from 4 s (10 atoms, 4×4×4 k-mesh) to 61 s (60 atoms, 1 k-point, spin-polarised) on 4 vCPUs (Intel Xeon), summing to 3.7 min.", "Our DFT code, HSE06 single point with band energies (10 atoms, 4×4×4 k-mesh, bands at 2 k-points): 24 s on 16 vCPUs (AMD EPYC).", "Our DFT code, r²SCAN single point with band energies (10 atoms, 5×5×5 k-mesh, bands at 4 k-points): 4 s on 4 vCPUs (AMD EPYC).", "Our DFT code, r²SCAN DFPT Γ-point phonons, permittivity and Born charges with their ground state (10 atoms, 5×5×5 k-mesh, further k-points of its own for the field's response): 19 s on 16 vCPUs (AMD EPYC).", "pydefect, finite-size charge corrections, 31 runs: 2 to 3 s each on 4 vCPUs, summing to 63 s.", "Its runs, timed or not, include those on the perfect crystal, and any on an element, but not those behind its hull of competing phases."]}}